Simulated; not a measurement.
{"formula": "Y3Os", "space_group": "Pnma", "property": "Bader charges", "method": {"name": "r²SCAN, with Bader's analysis of the density", "program": "our DFT code", "known_error": "In our tests on over 100 crystals, our DFT code's and VASP's mean charges of an element differed by 0.01 e in the median, and by about 0.3 e at most, in perchlorates, where our DFT code's match a calculation with all the electrons."}, "notes": ["A Bader charge is not an oxidation state: in a salt it's usually smaller, and in an alloy it also counts how the atoms share the space.", "Our own script averages the atoms' charges, and gives any maximum of the density on a bond between two like atoms of a non-metal or metalloid to those atoms.", "Electrons between the atoms, as in an electride, count as an atom's unless the density has a maximum there.", "The values leave out spin–orbit coupling."], "structure": {"cell": {"a": 7.397, "b": 9.098, "c": 6.388}, "sites": [["Y", "4c", 0.044, 0.25, 0.13], ["Y", "8d", 0.1727, 0.0642, 0.6696], ["Os", "4c", 0.3838, 0.25, 0.9651]], "relaxed_in": "r²SCAN", "starting_structure": "a calculated one from the Materials Project"}, "values": {"mean_charges_e": {"Y": 1.09, "Os": -3.28}, "mean_basin_volumes_Å3": {"Y": 21.8, "Os": 41.9}}, "ground_state": {"method": "r²SCAN", "program": "our DFT code", "energy_above_hull_meV_per_atom": 0, "magnetic_order": "none"}, "run_times": {"this_property": ["Our DFT code, r²SCAN single point with Bader charges (16 atoms, 200 k-points): 19 s on 16 vCPUs (AMD EPYC)."]}}